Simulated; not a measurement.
{"material": "V2GeC", "space_group": "P6_3/mmc (194)", "method": "Plane-wave PAW DFT in our DFT code, on a perfect, fully ordered crystal, which may really be disordered, or stable only at another pressure or temperature. The main method, r²SCAN, relaxed it at 0 K within its space group, and searched its primitive cell for a lower electronic or magnetic state. Its Fermi surface is in r²SCAN, PBEsol, LAK (the meta-GGA of Lebeda, Aschebrock and Kümmel), HSE06 and r²SCAN with spin–orbit coupling, all from that structure and any moments, with no further search. Spin–orbit coupling is left out unless it's named. The interpolated bands were cut into sheets at a row of energies, for a thermal mean at 295 K, and Chambers's formula was summed over the electrons' semiclassical orbits on them, without magnetic breakdown. Except in any section on phonons, the scattering isn't calculated. Every state is assumed to have either the same mean free path λ or the same relaxation time, whose size then cancels from the weak-field Hall coefficient. In r²SCAN with spin–orbit coupling the sheets are the program's coarser ones, since the run with the usual ones failed. The Hall tensors for assumed scattering in r²SCAN with spin–orbit coupling, at 295 K, and any bands' parts of them, come instead from further runs, in which our own code summed the weak-field limit of Chambers's formula over the sheets' triangles, with no orbits. Those sheets were cut at the usual accuracy.", "definitions": "The Hall tensor R is that of E = (R B) × J, and is negative for electrons. Its mean is a third of its trace. The Hall density is 1/|eR|, from that mean, and counts the carriers only for a single round pocket. ρλ is the resistivity times an equal path, and its mean is that of the mean conductivity. The Hall mobility is the size of the mean R over the mean resistivity, so in an anisotropic metal it mixes directions. It's left out where the anisotropy is extreme, or puts it above the mobility for every choice of axes. The ballistic conductance is per area of the named plane. x lies along a, y in the plane of a and b, and z at right angles to both.", "tests": "Our tests, as shares of a Hall tensor's largest component (or of 0.5e-10 m³/C, if that is more), for assumed scattering: in the main method, finer meshes and sheets moved about 4,000 metals' tensors at 0 K by a median 0.3%, about one in 100 by over 10%, and the worst by 56%. Our own sum over the triangles stands in for the orbits where the usual sheets failed, where ρλ differs over tenfold between directions, or where the tensors at 0 and 295 K lie very far apart. In PBEsol, VASP with BoltzTraP2 repeated 131 cells of up to 8 atoms within a median 2.5% for equal paths and 5% for equal times, though a tenth were over about 20% off, and the worst 73%. The finer settings moved the mean transverse magnetoresistance at 100 T nm by a median 0.3% of itself and up to 20%, where it's over 0.001%. HSE06's k-mesh is twice as coarse as the others', and neither it nor the phonons' meshes were tested.", "lab_check": "Our Hall coefficients missed their lab check, which was fixed beforehand for equal paths. In 15 nonmagnetic compounds at room temperature, two of them silicides and none an aluminide, the main method's differed from the measured ones by a median 59%, with one sign wrong, and 5 of 14 elements' signs were wrong too. For equal times the compounds' differed by 57%, with no sign wrong. With the phonons' own scattering they differed by 39%, with no sign wrong, in the 14 that gave a value. Most of the measurements are of films or were read off figures, and three doubtful ones were left out. Other studies of three of our worst misses, which we looked for only afterwards, differ from those used by up to tenfold and lie nearer to ours, so these figures may overstate our errors up to twofold.", "series": ["Crystals in P6_3/mmc with 2 C, 4 V and 2 X in the primitive cell: Hall coefficients"], "doubts": ["Some of these results are doubtful; see the notes after them."], "with_the_phonons'_scattering": {"method": "The linearised Boltzmann equation was solved at 295 K, at each functional's own 0 K lattice and without spin–orbit coupling, with harmonic phonons and their couplings from density-functional perturbation theory. It leaves out thermal expansion, anharmonicity, defects and all other scattering. The mean free path is ρλ over the resistivity, averaged over three axes.", "by_method": {"r²SCAN": {"Hall_coefficient_1e-10_m3_C": {"field along a": 0.552, "field along c": 1.03, "mean": 0.711}, "resistivity_uohm_cm": {"along a": 28.2, "along c": 30.7, "mean": 29.0}, "mean_free_path_nm": 3.94, "Hall_mobility_cm2_V_s": 2.5, "cell_lengths_A": [3.001, 3.001, 12.033]}}, "the_resistivity's_lab_check": "This method missed its lab check. At room temperature the main method differed from the measured phonon-limited resistivities of 10 compounds by a factor of 1.6 on average (7 too low). Studies of one compound can differ by 70%. It differed from 16 less certain values, most of which include defects' resistance, by a factor of 1.9 on average (15 too low)."}, "Hall_coefficient_at_295_K_for_assumed_scattering_1e-10_m3_C": {"r²SCAN": {"equal_mean_free_paths": {"field along a": -1.87, "field along c": -0.194, "mean": -1.31}, "equal_relaxation_times": {"field along a": -0.746, "field along c": -0.513, "mean": -0.668}}, "PBEsol": {"equal_mean_free_paths": {"field along a": -2.4, "field along c": 0.427, "mean": -1.46}, "equal_relaxation_times": {"field along a": -1.21, "field along c": -0.221, "mean": -0.883}}, "LAK": {"equal_mean_free_paths": {"field along a": -1.79, "field along c": -0.43, "mean": -1.34}, "equal_relaxation_times": {"field along a": -0.52, "field along c": -0.455, "mean": -0.498}}, "HSE06": {"equal_mean_free_paths": {"field along a": -2.07, "field along c": -1.91, "mean": -2.02}, "equal_relaxation_times": {"field along a": 0.11, "field along c": -0.629, "mean": -0.136}}, "r²SCAN with spin–orbit coupling": {"equal_mean_free_paths": {"field along a": -1.75, "field along c": -0.209, "mean": -1.23}, "equal_relaxation_times": {"field along a": -0.618, "field along c": -0.504, "mean": -0.58}}}, "its_mean_for_equal_paths": {"sign": "All 5 methods with a value have it negative, though they share that assumption.", "range_across_methods_1e-10_m3_C": 0.79, "as_percent_of_their_mean_size": 54.0}, "by_band_in_r²SCAN_for_equal_paths": {"about": "The bands near the Fermi level, upwards in energy, but for those with next to no part. Two that a screw axis sticks together on a face of the zone count as one.", "bands": [{"percent_of_the_conductivity": 43.8, "part_of_the_mean_Hall_coefficient_1e-10_m3_C": 1.99}, {"percent_of_the_conductivity": 55.9, "part_of_the_mean_Hall_coefficient_1e-10_m3_C": -3.27}, {"percent_of_the_conductivity": 0.3, "part_of_the_mean_Hall_coefficient_1e-10_m3_C": -0.034}]}, "magnetoresistance": {"about": "The rise of the resistivity in a field, in % and to no finer than 0.001, for equal paths. It depends only on the field times the path. A mean is over fields and currents along x, y and z. These values have no lab check.", "transverse_mean": {"r²SCAN": {"100 T nm": 0.75, "1000 T nm": 33.0}, "PBEsol": {"100 T nm": 0.67, "1000 T nm": 31.0}, "LAK": {"100 T nm": 0.82, "1000 T nm": 35.0}, "HSE06": {"100 T nm": 0.67, "1000 T nm": 37.0}, "r²SCAN with spin–orbit coupling": {"100 T nm": 1.5, "1000 T nm": 42.0}}, "longitudinal_mean": {"r²SCAN": {"100 T nm": 0.21, "1000 T nm": 5.9}, "PBEsol": {"100 T nm": 0.18, "1000 T nm": 5.4}, "LAK": {"100 T nm": 0.22, "1000 T nm": 6.3}, "HSE06": {"100 T nm": 0.15, "1000 T nm": 4.5}, "r²SCAN with spin–orbit coupling": {"100 T nm": 0.2, "1000 T nm": 5.2}}, "in_r²SCAN_at_100_T_nm": {"field along x": {"current along x": 0.25, "current along y": 0.69, "current along z": 0.84}, "field along y": {"current along x": 0.69, "current along y": 0.26, "current along z": 0.83}, "field along z": {"current along x": 0.71, "current along y": 0.71, "current along z": 0.12}}}, "Fermi_surface": {"r²SCAN": {"rho_lambda_1e-16_ohm_m2": {"along a": 11.6, "along c": 11.1, "mean": 11.4}, "mean_speed_1e5_m_s": 4.05, "ballistic_conductance_1e15_S_m2": {"(0001)": 0.697, "(10-10)": 0.657, "(11-20)": 0.652, "(10-11)": 0.657}}, "PBEsol": {"rho_lambda_1e-16_ohm_m2": {"along a": 10.1, "along c": 11.4, "mean": 10.5}, "mean_speed_1e5_m_s": 3.95, "ballistic_conductance_1e15_S_m2": {"(0001)": 0.7, "(10-10)": 0.736, "(11-20)": 0.734, "(10-11)": 0.734}}, "LAK": {"rho_lambda_1e-16_ohm_m2": {"along a": 12.6, "along c": 11.2, "mean": 12.1}, "mean_speed_1e5_m_s": 4.13, "ballistic_conductance_1e15_S_m2": {"(0001)": 0.679, "(10-10)": 0.615, "(11-20)": 0.607, "(10-11)": 0.615}}, "HSE06": {"rho_lambda_1e-16_ohm_m2": {"along a": 16.5, "along c": 13.5, "mean": 15.4}, "mean_speed_1e5_m_s": 4.87, "ballistic_conductance_1e15_S_m2": {"(0001)": 0.548, "(10-10)": 0.473, "(11-20)": 0.468, "(10-11)": 0.476}}, "r²SCAN with spin–orbit coupling": {"rho_lambda_1e-16_ohm_m2": {"along a": 11.6, "along c": 11.4, "mean": 11.5}, "mean_speed_1e5_m_s": 4.02, "ballistic_conductance_1e15_S_m2": {"(0001)": 0.683, "(10-10)": 0.655, "(11-20)": 0.65, "(10-11)": 0.654}}}, "at_0_K": {"Hall_coefficient_1e-10_m3_C": {"r²SCAN": {"equal_mean_free_paths": {"field along a": -1.79, "field along c": -0.143, "mean": -1.24}, "equal_relaxation_times": {"field along a": -0.72, "field along c": -0.577, "mean": -0.672}}}, "largest_change_of_a_component_with_finer_meshes_and_sheets_in_r²SCAN": {"equal_mean_free_paths": {"1e-10_m3_C": 0.001, "percent_of_the_largest_component": 0.1}, "equal_relaxation_times": {"1e-10_m3_C": 0.002, "percent_of_the_largest_component": 0.2}}}, "copper_calculated_likewise": {"Hall_coefficient_at_295_K_1e-10_m3_C": {"with_the_phonons'_scattering": {"r²SCAN": -0.399, "PBEsol": -0.389, "RPBE": -0.477}, "equal_mean_free_paths": {"r²SCAN": -0.357, "PBEsol": -0.358, "LAK": -0.35, "HSE06": -0.375}, "equal_relaxation_times": {"r²SCAN": -0.452, "PBEsol": -0.453, "LAK": -0.444, "HSE06": -0.472}}, "transverse_magnetoresistance_at_100_T_nm_percent": {"r²SCAN": 0.027, "PBEsol": 0.027, "LAK": 0.027, "HSE06": 0.028}}, "structure_in_r²SCAN": {"conventional_cell": {"lengths_A": [3.0012, 3.0012, 12.0326], "angles_deg": [90.0, 90.0, 120.0]}, "primitive_vectors_A": [[3.0012, 0.0, 0.0], [-1.5006, 2.5991, 0.0], [0.0, 0.0, 12.0326]], "fractional_sites": [["V", 0.3333, 0.6667, 0.5886], ["V", 0.6667, 0.3333, 0.0886], ["V", 0.6667, 0.3333, 0.4114], ["V", 0.3333, 0.6667, 0.9114], ["Ge", 0.3333, 0.6667, 0.25], ["Ge", 0.6667, 0.3333, 0.75], ["C", 0.0, 0.0, 0.0], ["C", 0.0, 0.0, 0.5]]}, "notes_on_the_results": {"doubts": ["In HSE06 the program warned of a possible lower state, with a gap or unpaired spins, though true metals can get that warning too. None was searched for.", "The mean Hall coefficient's sign depends on the scattering: r²SCAN's for equal paths is the opposite of that for the phonons' own scattering in r²SCAN, and so may be wrong.", "In r²SCAN its bands' parts of the mean Hall coefficient for equal paths nearly cancel, so unequal scattering could change even its sign."]}, "run_times": ["r²SCAN relaxation of the crystal, with a search for lower electronic states, in our DFT code (8 atoms): 130 s on 32 vCPUs (AMD EPYC).", "r²SCAN Fermi sheets at 295 K, with their orbits in a magnetic field, in our DFT code (8 atoms): 186 s on 16 vCPUs (AMD EPYC).", "r²SCAN Fermi sheets at 0 K, with their orbits in a magnetic field, in our DFT code, 2 runs (8 atoms): 18 to 20 s each on 16 vCPUs (AMD EPYC, Intel Xeon).", "PBEsol Fermi sheets at 295 K, with their orbits in a magnetic field, in our DFT code (8 atoms): 193 s on 16 vCPUs (AMD EPYC 9755).", "LAK Fermi sheets at 295 K, with their orbits in a magnetic field, in our DFT code (8 atoms): 88 s on 16 vCPUs (Intel Xeon).", "HSE06 Fermi sheets at 295 K, with their orbits in a magnetic field, in our DFT code (8 atoms): 151 s on 16 vCPUs (Intel Xeon).", "r²SCAN with spin–orbit coupling Fermi sheets at 295 K, with their orbits in a magnetic field, in our DFT code, in which at least one calculation stopped for want of memory: 203 s on 16 vCPUs (Intel Xeon).", "r²SCAN with spin–orbit coupling Fermi sheets at 295 K, with their orbits in a magnetic field, in our DFT code (8 atoms): 64 s on 16 vCPUs (Intel Xeon).", "r²SCAN phonons and their Hall coefficient, in our DFT code (8 atoms): 8,956 s on 32 vCPUs (Intel Xeon).", "r²SCAN with spin–orbit coupling Fermi sheets at 295 K, for the sum over their triangles, in our DFT code, 2 runs (8 atoms): 127 to 517 s each on 16 vCPUs (Intel Xeon)."]}